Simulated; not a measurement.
{"formula": "RbPuRuO6", "space_group": "Imma", "property": "magnetic ground state among collinear orders", "method": {"name": "r²SCAN", "program": "dft", "known_error": "On compounds of Ce, Yb and the actinides in our tests, it told rightly whether a magnet has a net moment or is an antiferromagnet in 29 of 41, and gave moments to 30 of 43 that have no magnetic order."}, "notes": ["The moments are spins alone, and a site's is that within a sphere whose radius is about 0.4 of its atom's shortest bond. That holds only a third to three quarters of a 4d or 5d ion's spin.", "A label such as O2 counts that element's sites, in the structure's order.", "The values with spin–orbit coupling rest on a further run, with no atom moved and the spins started along c. All the others leave it out. A small change in an actinide's spin doesn't show that the coupling matters little.", "A partly filled 5f shell has several states in r²SCAN, and a calculation can end in one that is up to 0.1 eV per atom above the lowest, with another gap and another ranking of the magnetic orders.", "The moments on plutonium are the spins alone, without the orbital moment, which opposes the spin and is usually as large or larger. The real moments on plutonium, and their order, may be quite different, or they may vanish.", "r²SCAN puts the filled 5f levels of plutonium too high and the empty ones too low, so the real gap may be much wider than r²SCAN's, as it was by 1.5 to 2 eV in our tests of three dioxides.", "The magnetic orders were compared without spin–orbit coupling, which is strong on Ru, and can change which is lowest."], "caution": "Some of these results are doubtful; see the notes after them.", "values": {"magnetic_order": "ferrimagnetic", "net_moment_μB_per_formula_unit": 2.0, "magnetisation_T": 0.16, "site_moments_μB": {"Pu": 2.06, "Ru": [1.22, -1.22], "O2": -0.11, "O3": [-0.02, -0.15]}, "with_spin_orbit": {"sizes_of_spin_moments_μB": {"Pu": 1.89, "Ru": 1.16, "O": {"from": 0.01, "to": 0.14}}, "net_spin_moment_μB_per_formula_unit": 1.91}, "without_it_on_the_same_k_points": {"sizes_of_spin_moments_μB": {"Pu": 2.06, "Ru": 1.21, "O": {"from": 0.02, "to": 0.15}}, "net_spin_moment_μB_per_formula_unit": 2.0}}, "structure": {"cell": {"a": 7.194, "b": 7.687, "c": 10.463}, "sites": [["Rb", "4e", 0, 0.25, 0.608], ["Pu", "4a", 0, 0, 0], ["Ru", "4c", 0.25, 0.25, 0.25], ["O", "4e", 0, 0.25, 0.2976], ["O", "4e", 0, 0.25, 0.9197], ["O", "16j", 0.2053, 0.069, 0.1237]], "relaxed_in": "r²SCAN", "starting_structure": "a calculated one from the Alexandria database"}, "ground_state": {"method": "r²SCAN", "program": "dft", "energy_above_hull_meV_per_atom": 63}, "notes_on_the_results": {"notes": ["By their coarse meshes of k-points, the list's energies can be several meV off.", "Spins are opposed in all of the Ru–Ru pairs at 3.60 Å and in half of the Pu–Ru pairs at 3.71 Å. The pairs that O bridges at over 140° are Ru–O–Ru at 3.60 Å (149°), all opposed.", "This is the lowest state found from 19 collinear starts. The list's distances and energies, per Pu or Ru atom, are from rougher runs with fewer k-points, on one structure close to the final one. With the two compared states relaxed and with the full k-points, this state lies 74 meV per Pu or Ru atom below the state whose large Pu spins are parallel. The list leaves out further states, from +18.7 up.", "In its magnetic order, a distortion shifts atoms by up to 0.03 Å, which is averaged out in the structure that is given.", "In the relaxed state with parallel spins, an ion's moment is under half of its size here, so that difference isn't a coupling of the spins."]}}